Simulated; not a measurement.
{"formula": "Ba2Pd5Ge4", "space_group": "Cmce", "property": "surface energy and work function", "of": {"face": "(0 1 0)", "termination": "Pd, with Ba at 1.19 Å beneath it as cut"}, "method": {"name": "r²SCAN on a slab", "program": "dft", "known_error": "In our r²SCAN tests, work functions were 0.2 eV too low on average and up to 0.7 (37 faces of 16 crystals), and five elements' mean surface energies within 21% of measurement; compounds' are untested."}, "notes": ["The surface stress is rough: in our test on one face of a metal, it went from 0.8 to 1.9 N/m with the mesh and the thickness.", "The slab is bare and stoichiometric. A learned potential (PET-OMat) chose its cut and starting positions, from which r²SCAN relaxed it. A reconstruction may have been missed, and no other thickness was tried."], "caution": "The crystal's structure or ground state is in some doubt; see the notes after the results.", "values": {"surface_energy_J_per_m2": 1.02, "work_function_eV": 3.13, "tensile_surface_stress_averaged_over_directions_N_per_m": 0.6, "outer_atoms_move_out_from_slab_middle_A": {"Pd": -0.22}}, "structure": {"cell": {"a": 11.092, "b": 14.227, "c": 5.894}, "sites": [["Ba", "8f", 0, 0.1431, 0.4642], ["Pd", "4a", 0, 0, 0], ["Pd", "8e", 0.25, 0.0241, 0.25], ["Pd", "8e", 0.25, 0.2269, 0.25], ["Ge", "16g", 0.1695, 0.1238, 0.9403]], "relaxed_in": "r²SCAN", "starting_structure": "a measured one from the Crystallography Open Database", "slab": {"atoms": 44, "thickness_A": 14.2, "surface_cell": {"a": 5.89, "b": 11.09, "gamma": 90.0}}}, "ground_state": {"method": "r²SCAN", "program": "dft", "energy_above_hull_meV_per_atom": 0, "magnetic_order": "none"}, "notes_on_the_results": {"notes": ["The cut breaks 12.2 Ba–Ge (3.81 Å), 12.2 Ba–Pd (3.73 Å), 12.2 Pd–Ge (2.56 Å), 6.1 Ba–Ba (4.24 Å) and 6.1 Pd–Pd (3.02 Å) bonds per nm², for the two new faces together.", "The remaining notes are on the crystal's structure and ground state.", "Learned potentials relaxed some other structures of this formula and put them higher, and DFT didn't calculate them, so one may still be lower."]}, "run_times": {"this_property": ["The learned potential PET-OMat, first guess at the structure, which DFT may not use (22 atoms): 9 s on 4 vCPUs (AMD EPYC).", "The learned potential PET-OMat, screening and relaxations of candidate slabs, 4 runs (at most 112 atoms): from 49 s (1 face) to 5.4 min (12 faces) on 16 vCPUs (AMD EPYC), summing to 9.2 min.", "r²SCAN relaxation in a fixed cell, 3 runs (cell with vacuum, 5 steps): from 97 s (44 atoms, 28 k-points) to 2.4 min (66 atoms, 16 k-points) on 16 vCPUs, summing to 6.0 min.", "r²SCAN single point, 5 runs: from 63 s (22 atoms, 500 k-points) to 3.2 min (44 atoms, 60 k-points, cell with vacuum) on 16 vCPUs (Intel Xeon), summing to 11 min.", "r²SCAN single point (22 atoms, 540 k-points): 3.5 min on 4 vCPUs (AMD EPYC 9R45).", "Together these used 7.3 vCPU-hours.", "These runs were for 3 cuts of its faces together."]}}